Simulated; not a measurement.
{"formula": "CeCrB4", "space_group": "Pbam", "property": "Bader charges", "method": {"name": "r²SCAN, with Bader's analysis of the density", "program": "our DFT code", "known_error": "In our tests on over 100 crystals, our DFT code's and VASP's mean charges of an element differed by 0.01 e in the median, and by about 0.3 e at most, in perchlorates, where our DFT code's match a calculation with all the electrons."}, "notes": ["Sites are numbered by element in the order of the structure's list, and are given only where an element's atoms differ by 0.05 e or more.", "A Bader charge is not an oxidation state: in a salt it's usually smaller, and in an alloy it also counts how the atoms share the space.", "Our own script averages the atoms' charges, and gives any maximum of the density on a bond between two like atoms of a non-metal or metalloid to those atoms.", "Electrons between the atoms, as in an electride, count as an atom's unless the density has a maximum there.", "The remaining notes are on the crystal's structure and ground state.", "r²SCAN leaves the 4f electron of trivalent Ce at the Fermi level, which can make an insulator a metal. A partly filled 4f shell has several states in r²SCAN, and a calculation can end in one that is up to 0.1 eV per atom above the lowest.", "r²SCAN can give a metal moments that are too large, or that the real one lacks, and can choose the wrong order."], "structure": {"cell": {"a": 5.99, "b": 11.583, "c": 3.55}, "sites": [["Ce", "4g", 0.1227, 0.1514, 0], ["Cr", "4g", 0.1265, 0.4157, 0], ["B", "4h", 0.0272, 0.6896, 0.5], ["B", "4h", 0.1124, 0.5457, 0.5], ["B", "4h", 0.1395, 0.9675, 0.5], ["B", "4h", 0.2199, 0.816, 0.5]], "relaxed_in": "r²SCAN", "starting_structure": "a calculated one from the Materials Project"}, "values": {"mean_charges_e": {"Ce": 1.55, "Cr": 0.89, "B": -0.61}, "charges_of_unlike_sites_e": {"B1": -0.61, "B2": -0.63, "B3": -0.58, "B4": -0.63}, "mean_basin_volumes_Å3": {"Ce": 16.3, "Cr": 9.7, "B": 8.9}}, "ground_state": {"method": "r²SCAN", "program": "our DFT code", "energy_above_hull_meV_per_atom": 0, "magnetic_order": "antiferromagnetic"}, "run_times": {"this_property": ["Our DFT code, r²SCAN single point with Bader charges (24 atoms, 360 k-points, spin-polarised): 3.5 min on 16 vCPUs (AMD EPYC)."]}}